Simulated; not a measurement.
{"formula": "BaCrO4", "space_group": "Pnma", "property": "relaxed structure and ground state", "method": {"name": "PBEsol", "program": "dft", "in_general": "The crystal is relaxed with density functional theory in a plane-wave PAW code, using PBEsol, a GGA functional, with spin. DFT starts from a learned potential's guess (PET-MAD or PET-OMat) where that lies near the starting structure, and from the starting structure too where the guess goes far. A few collinear magnetic orders are tried wherever a moment survives, and the relaxation keeps the starting symmetry unless such an order lowers it. All this is at 0 K, for perfectly ordered crystals, without zero-point energy, spin–orbit coupling, a Hubbard U or long-range dispersion forces."}, "structure": {"cell": {"a": 9.024, "b": 5.481, "c": 7.275}, "sites": [["Ba", "4c", 0.1838, 0.25, 0.1547], ["Cr", "4c", 0.0568, 0.25, 0.6947], ["O", "4c", 0.1804, 0.25, 0.5304], ["O", "4c", 0.3869, 0.25, 0.8825], ["O", "8d", 0.0817, 0.0064, 0.824]], "relaxed_in": "PBEsol", "starting_structure": "a calculated one from the Materials Project", "before_relaxation": {"space_group": "Pnma", "cell": {"a": 9.153, "b": 5.537, "c": 7.364}, "sites": [["Ba", "4c", 0.1839, 0.25, 0.1549], ["Cr", "4c", 0.0573, 0.25, 0.6943], ["O", "4c", 0.1804, 0.25, 0.5324], ["O", "4c", 0.3895, 0.25, 0.8832], ["O", "8d", 0.0817, 0.0083, 0.8226]]}}, "values": {"volume_Å3_per_atom": 15.0, "density_g_per_cm3": 4.68, "formation_energy_eV_per_atom": -2.477, "band_gap_eV": 2.88, "least_direct_gap_eV": 2.91, "magnetic_order": "none"}, "notes_on_the_results": {"notes": ["Relaxed BaCrO₄: space group Pnma, 24 atoms in the primitive cell, 15.00 Å³ per atom, 4.68 g/cm³", "Neighbours: Ba has 12 O at 2.70 to 3.27 Å. Cr has 4 O (1 at 1.63, 1 at 1.64 and 2 at 1.65 Å) [CrO₄ tetrahedron]. O1 has 1 Cr at 1.64 Å and 3 Ba (1 at 2.73 and 2 at 3.14 Å). O2 has 1 Cr at 1.63 Å and 3 Ba (1 at 2.70 and 2 at 3.27 Å). O3 has 1 Cr at 1.65 Å and 3 Ba (1 at 2.78, 1 at 2.82 and 1 at 2.90 Å). The shortest Ba–Cr distance is 3.54 Å.", "Formation energy: −2.477 eV per atom, from bcc Ba (space group Im-3m), bcc Cr (space group Im-3m) and O₂ molecules.", "Magnetism: no moments survive from a start with parallel spins.", "Band gap (PBEsol): 2.88 eV, indirect, from the zone-boundary point k = (0.5, 0, 0.5) to Γ. The least direct gap is 2.91 eV, at Γ. Here k is in the reciprocal axes of the conventional cell."]}, "run_times": {"this_calculation": ["PBEsol single point, 2 runs (24 atoms): 22 s (120 k-points) and 52 s (24 k-points, spin-polarised) on 4 vCPUs (Intel Xeon).", "PBEsol relaxation (24 atoms, 24 k-points, 11 steps): 1.9 min on 4 vCPUs (Intel Xeon).", "PBEsol single point with band energies (24 atoms, 36 k-points, bands at 56 k-points): 6 s on 16 vCPUs (AMD EPYC).", "PBEsol single point with band energies (24 atoms, 36 k-points, bands at 21 k-points): 23 s on 4 vCPUs (Intel Xeon).", "Together these used 16 vCPU-minutes."]}}